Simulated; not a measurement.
{"formula": "In3PTe3", "space_group": "Pmn2_1", "property": "band gap under pressure", "method": {"name": "r²SCAN+rVV10, from cells of slightly less and more volume with the shape and atoms relaxed, at 0 K", "program": "dft", "known_error": "In our tests of r²SCAN on nine mostly stiff crystals without moments, the gap's dE/d ln V was on average 1.0 eV from the measured one and its dE/dP 7 meV per GPa, though a soft crystal's error per GPa can be many times that."}, "notes": ["The remaining notes are on the crystal's structure and ground state.", "The ground state's two gaps alone don't show whether spin–orbit coupling has inverted the bands."], "caution": "Some of these results are doubtful; see the notes after them.", "values": {"gap_slope_with_pressure_meV_per_GPa": 64.3, "gap_slope_with_log_volume_eV": -2.21, "least_direct_gap_slope_with_log_volume_eV": -2.21, "hydrostatic_bulk_modulus_GPa": 34.4}, "structure": {"cell": {"a": 4.305, "b": 17.345, "c": 6.123}, "sites": [["In", "2a", 0, 0.0549, 0], ["In", "2a", 0, 0.57, 0.0327], ["In", "2a", 0, 0.8169, 0.0387], ["P", "2a", 0, 0.9414, 0.2652], ["Te", "2a", 0, 0.1941, 0.2392], ["Te", "2a", 0, 0.4234, 0.2325], ["Te", "2a", 0, 0.6925, 0.3129]], "relaxed_in": "r²SCAN+rVV10", "starting_structure": "a calculated one, made by putting other elements into a structure from the Materials Project or the Crystallography Open Database and relaxing it with the learned potential PET-OMat"}, "ground_state": {"method": "r²SCAN+rVV10", "program": "dft", "energy_above_hull_meV_per_atom": 16, "band_gap_eV": 0.23, "band_gap_with_spin_orbit_eV": 0.21, "magnetic_order": "none"}, "notes_on_the_results": {"notes": ["With 1% less and more volume (steps of 0.01 in ln V), and the shape and atoms relaxed, the pressure changes by +0.36 and −0.33 GPa, which is a bulk modulus of 34.4 GPa. Each 1% of volume changes a by 0.30%, b by 0.37% and c by 0.33%.", "The r²SCAN+rVV10 gap changes by +23 meV when squeezed and by −21 meV when stretched, so dE/d ln V is −2.21 eV and dE/dP is 64.3 meV per GPa.", "The gap stays direct, so the least direct gap has nearly the same slope.", "Spin–orbit coupling may invert the bands, and these values, which leave it out, could then be far off.", "The remaining notes are on the crystal's structure and ground state.", "In r²SCAN+rVV10, a gap as narrow as this crystal's is often half the real one, or less."]}, "run_times": {"this_property": ["r²SCAN+rVV10 relaxation in a fixed cell, 8 runs (14 atoms, 100 k-points): from 13 s (1 step) to 37 s (5 steps) on 16 vCPUs (AMD EPYC), summing to 3.3 min.", "r²SCAN+rVV10 single point with band energies, 3 runs (14 atoms, 48 k-points): from 22 s (bands at 81 k-points) to 24 s (bands at 94 k-points) on 16 vCPUs (AMD EPYC), summing to 68 s.", "Together these used 71 vCPU-minutes."]}}